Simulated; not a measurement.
{"formula": "Cu4Se5S", "space_group": "Pmmn", "property": "plasma frequency and Fermi velocity", "method": {"name": "r²SCAN", "program": "The DFT code and BoltzTraP2 26.3.1", "known_error": "In our tests on 28 metals, its plasma frequencies missed the measured ones by 13% in the median and were mostly too high, most of all in the magnets Fe and FeSn, at 1.7 and 2.6 times the measured."}, "notes": ["BoltzTraP2 interpolated the bands from 1611 irreducible k-points. The sums over the Fermi surface are at 300 K, without spin–orbit coupling. The plasma frequency is Drude's, unscreened. All electrons are taken to have one mean free path λ, which isn't calculated. Correlations that make electrons heavier are left out."], "values": {"plasma_frequency_eV": 3.01, "rms_fermi_velocity_1e5_m_per_s": 3.16, "resistivity_times_mean_free_path_1e-16_ohm_m2": 18.2, "lowest_plasma_frequency_eV": 2.71, "highest_plasma_frequency_eV": 3.4, "resistivity_times_mean_free_path_along_best_axis_1e-16_ohm_m2": 15.4, "resistivity_times_mean_free_path_along_worst_axis_1e-16_ohm_m2": 21.8}, "structure": {"origin_choice": 2, "cell": {"a": 7.567, "b": 8.054, "c": 6.335}, "sites": [["Cu", "4e", 0.25, 0.508, 0.0043], ["Cu", "4f", 0.5123, 0.25, 0.5827], ["Se", "2a", 0.25, 0.25, 0.7881], ["Se", "8g", 0.0013, 0.6034, 0.7601], ["S", "2b", 0.25, 0.75, 0.21]], "relaxed_in": "r²SCAN", "starting_structure": "a calculated one from the Alexandria database"}, "ground_state": {"method": "r²SCAN", "program": "dft", "energy_above_hull_meV_per_atom": 71, "magnetic_order": "none"}, "notes_on_the_results": {"notes": ["The plasma frequency is 3.40 eV along b, 2.87 along a and 2.71 along c, with a root mean square of 3.01. On their own k-mesh, these sums have 0.67 states per eV and atom at the Fermi level.", "The resistivity times λ is 15.4 × 10⁻¹⁶ Ω m² along b, 18.7 along a and 21.8 along c, with a harmonic mean of 18.2."]}, "run_times": {"this_property": ["r²SCAN single point with band energies, 12 runs (20 atoms, 120 k-points): from 18 s (bands at 45 k-points) to 73 s (bands at 537 k-points) on 16 vCPUs (AMD EPYC), summing to 9.8 min.", "BoltzTraP2, band interpolation and Boltzmann transport, 5 runs (20 atoms, 10 bands): from 3 s (45 irreducible k-points) to 17 s (1,611 irreducible k-points) on 4 vCPUs (AMD EPYC), summing to 33 s.", "Together these used 2.7 vCPU-hours."]}}